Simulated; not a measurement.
{"formula": "LaP", "space_group": "Fm-3m", "property": "core-level binding energy in X-ray photoemission", "of": {"line": "P 2p3/2"}, "method": {"name": "HSE06 without the valence electrons' spin–orbit coupling, with a core electron taken out of one atom in a supercell of 32 atoms, and the valence electrons relaxed (ΔSCF)", "program": "The DFT code for the core holes in HSE06, with its own PAW data, and the DFT code for the rest", "known_error": "In our tests without moments, this calculation in HSE06 missed 25 measured lines of B to Ti by 0.45 eV on average, mostly on the low side. None of those tests took the electron out of a crystal that is treated as having no gap, as is done here."}, "notes": ["The energies are the calculation's own, with no measured line to set their scale. In the supercell, the DFT code's search for a lower state of the electrons was off. Satellites, vibrations and surfaces are left out."], "caution": "The crystal's structure or ground state is in some doubt; see the notes after the results.", "values": {"binding_energy_from_the_fermi_level_eV": 126.76, "counted_from": "the Fermi level"}, "structure": {"cell": {"a": 6.05}, "sites": [["La", "4a", 0, 0, 0], ["P", "4b", 0.5, 0.5, 0.5]], "relaxed_in": "r²SCAN+rVV10", "starting_structure": "a measured one from the Crystallography Open Database"}, "ground_state": {"method": "r²SCAN+rVV10", "program": "dft", "energy_above_hull_meV_per_atom": 0, "magnetic_order": "none"}, "notes_on_the_results": {"notes": ["The same calculation in plain r²SCAN gives 128.59 eV. Part of that difference is the core's own, and alike in all of the element's crystals.", "In rigid bands the hole's electron would lie 0.44 eV above the Fermi level on average, so it was taken out of the supercell. The charged supercell's potential is aligned by the far atoms, with no other correction for its images. The crystal may not screen that charge fully, which would leave the energy a little too low. We haven't tested the supercell's size in HSE06. In HSE06 its levels on this calculation's k-points leave a gap of 0.1 eV. The Fermi level's place within it is set by the smearing, so an energy that is counted from it is uncertain by up to that much.", "With the hole, the DFT code held the valence electrons' net moment at zero.", "The remaining notes are on the crystal's structure and ground state.", "The ground state's bands, in r²SCAN+rVV10, touch or overlap only slightly, and that functional can close a real gap."]}, "run_times": {"this_property": ["HSE06 single point (2 atoms, 432 k-points): 5 s on 16 vCPUs (AMD EPYC).", "r²SCAN+rVV10 single point (2 atoms, 432 k-points): 4 s on 4 vCPUs (AMD EPYC).", "r²SCAN single point (2 atoms, 432 k-points): 3 s on 4 vCPUs (AMD EPYC).", "HSE06 ΔSCF core-level binding energy from a ground state and a spin-polarised core-hole run (32 atoms, 3×3×3 k-mesh): 2.0 min on 16 vCPUs (Intel Xeon).", "r²SCAN ΔSCF core-level binding energy from a ground state and a spin-polarised core-hole run (32 atoms, 3×3×3 k-mesh): 52 s on 16 vCPUs (Intel Xeon).", "Together these used 47 vCPU-minutes."]}}